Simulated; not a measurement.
{"series": "A molecule breaks one of a surface atom's bonds (the etchant: HF; the proton's relay: NH₃; the surface: Ge(111), with one H on each top Ge atom; the site: 1; the atom's end groups at first: F; the kind of bond: one to the solid; the earlier steps' gas: HF)", "what_changes": "the number of earlier steps on that atom", "about": "These values are gathered from the members' own records, and the series may have further members that aren't given here. A pair of members is compared in the methods that have both. The methods disagree on it if two put it in opposite orders, each by more than any stated margin, and it's otherwise too close to tell if one is within that margin. Signs are counted likewise. A percentage is null where the mean size is within the margin. Agreement between methods doesn't show that they're right.", "quantities": [{"quantity": "the reaction energy, in eV", "methods_and_checks": [{"for": ["0, (*Ge)₃GeF, bond to *Ge (a back bond)"], "about": "Plane-wave PAW DFT on slabs in VASP 6.6.1, with no zero-point terms. A learned potential proposed the structures, r²SCAN+rVV10 converged them, and any other method is a single point on those. Where 17 saddles from the same search were set against experiments, mostly for small molecules on silicon and metals, r²SCAN+rVV10's energy from the gas was off by 0.38 eV on average (70% of their mean size), and too low in 16. Against seven measured activation energies of eliminations from silanes, halodisilanes and germanes in the gas, r²SCAN+rVV10 with zero-point terms was off by 0.18 eV on average (8%), and missed our mark on the changes between like reactions (0.28 eV off, or about 100% of their mean size). On those molecules ωB97M-V (7%) and CCSD(T) (5%) met our marks. The highest step of one atom's removal didn't predict the measured activation energies of eight whole etches of Si and SiO₂, and missed our mark. Three of those, all by halogens or their atoms, had a stage for which no path to a stable product was found, and the other five were off by 0.8 eV on average (about 80%). These checks, and any counts of repeated searches, are from calculations in our DFT code, another code. The quickest 26 of 28 steps that were searched afresh in both codes had the same sort of outcome, though in one a search found only a part of the path. Their r²SCAN+rVV10 barriers and other energies differed by a mean 0.018 eV (under 2%), and by at most 0.05 eV but for two reaction energies (0.13 and 0.28 eV), whose searches probably found different products. The other 2 weren't compared. RPBE has no dispersion term, so can put a state that dispersion binds, as it does a large adsorbed molecule, far too high. The methods' agreement is therefore also counted without it."}, {"for": ["1, (*Ge)₂GeF₂, bond to *Ge (a back bond)", "2, (*Ge)GeF₃, bond to *Ge (a back bond)"], "about": "Plane-wave PAW DFT on slabs in VASP 6.6.1, with no zero-point terms. A learned potential proposed the structures, r²SCAN+rVV10 converged them, and any other method is a single point on those. Where 17 saddles from the same search were set against experiments, mostly for small molecules on silicon and metals, r²SCAN+rVV10's energy from the gas was off by 0.38 eV on average (70% of their mean size), and too low in 16. Against seven measured activation energies of eliminations from silanes, halodisilanes and germanes in the gas, r²SCAN+rVV10 with zero-point terms was off by 0.18 eV on average (8%), and missed our mark on the changes between like reactions (0.28 eV off, or about 100% of their mean size). On those molecules ωB97M-V (7%) and CCSD(T) (5%) met our marks. The highest step of one atom's removal didn't predict the measured activation energies of eight whole etches of Si and SiO₂, and missed our mark. Three of those, all by halogens or their atoms, had a stage for which no path to a stable product was found, and the other five were off by 0.8 eV on average (about 80%). These checks, and any counts of repeated searches, are from calculations in our DFT code, another code. The quickest 26 of 28 steps that were searched afresh in both codes had the same sort of outcome, though in one a search found only a part of the path. Their r²SCAN+rVV10 barriers and other energies differed by a mean 0.018 eV (under 2%), and by at most 0.05 eV but for two reaction energies (0.13 and 0.28 eV), whose searches probably found different products. The other 2 weren't compared. RPBE has no dispersion term, so can put a state that dispersion binds, as it does a large adsorbed molecule, far too high. The methods' agreement is therefore also counted without it. A value “on a cluster” is a hybrid's on the slab, corrected to the named method on a cluster that is cut from it, and so isn't independent of that hybrid's."}], "members": [{"member": "0, (*Ge)₃GeF, bond to *Ge (a back bond)", "r²SCAN+rVV10": 0.24, "HSE06-D3(BJ)": 0.46, "rev-vdW-DF2": 0.34, "RPBE": 0.73}, {"member": "1, (*Ge)₂GeF₂, bond to *Ge (a back bond)", "r²SCAN+rVV10": -0.09, "HSE06-D3(BJ)": 0.05, "rev-vdW-DF2": 0.02, "RPBE": 0.23, "ωB97M-V on a cluster": -0.12}, {"member": "2, (*Ge)GeF₃, bond to *Ge (a back bond)", "note": "Its own record lists a doubt. Earlier steps left its group in a pit, and the value includes the relief of any strain there.", "r²SCAN+rVV10": 0.21, "HSE06-D3(BJ)": 0.24, "rev-vdW-DF2": 0.34, "RPBE": -0.24, "ωB97M-V on a cluster": 0.12}], "agreement": {"margin": 0.03, "all methods but RPBE and ωB97M-V on a cluster": {"on_each_member's_sign": {"agree": 2, "disagree": 1}, "on_each_pair's_order": {"agree": 2, "disagree": 0, "too_close_to_tell": 1}}, "all methods": {"on_each_member's_sign": {"agree": 1, "disagree": 2}, "on_each_pair's_order": {"agree": 1, "disagree": 1, "too_close_to_tell": 1}}, "HSE06-D3(BJ) against r²SCAN+rVV10": {"on_each_member's_sign": {"agree": 2, "disagree": 1}, "on_each_pair's_order": {"agree": 2, "disagree": 0, "too_close_to_tell": 1}, "mean_difference": 0.13, "mean_absolute_difference_as_percent_of_the_mean_size": 72.2, "mean_absolute_difference_in_changes_between_members_as_percent_of_their_mean_size": 57.6}, "rev-vdW-DF2 against r²SCAN+rVV10": {"on_each_member's_sign": {"agree": 2, "disagree": 0, "too_close_to_tell": 1}, "on_each_pair's_order": {"agree": 2, "disagree": 0, "too_close_to_tell": 1}, "mean_difference": 0.113, "mean_absolute_difference_as_percent_of_the_mean_size": 63.0, "mean_absolute_difference_in_changes_between_members_as_percent_of_their_mean_size": 9.1}, "RPBE against r²SCAN+rVV10": {"on_each_member's_sign": {"agree": 1, "disagree": 2}, "on_each_pair's_order": {"agree": 1, "disagree": 1, "too_close_to_tell": 1}, "mean_difference": 0.12, "mean_absolute_difference_as_percent_of_the_mean_size": 233.3, "mean_absolute_difference_in_changes_between_members_as_percent_of_their_mean_size": 284.8}, "ωB97M-V on a cluster against r²SCAN+rVV10": {"on_each_member's_sign": {"agree": 2, "disagree": 0}, "on_each_pair's_order": {"agree": 1, "disagree": 0}, "mean_difference": -0.06, "mean_absolute_difference_as_percent_of_the_mean_size": 40.0, "mean_absolute_difference_in_changes_between_members_as_percent_of_their_mean_size": 20.0}}}, {"quantity": "the adsorption energy, in eV", "methods_and_checks": ["Plane-wave PAW DFT on slabs in VASP 6.6.1, with no zero-point terms. A learned potential proposed the structures, r²SCAN+rVV10 converged them, and any other method is a single point on those. Where 17 saddles from the same search were set against experiments, mostly for small molecules on silicon and metals, r²SCAN+rVV10's energy from the gas was off by 0.38 eV on average (70% of their mean size), and too low in 16. Against seven measured activation energies of eliminations from silanes, halodisilanes and germanes in the gas, r²SCAN+rVV10 with zero-point terms was off by 0.18 eV on average (8%), and missed our mark on the changes between like reactions (0.28 eV off, or about 100% of their mean size). On those molecules ωB97M-V (7%) and CCSD(T) (5%) met our marks. The highest step of one atom's removal didn't predict the measured activation energies of eight whole etches of Si and SiO₂, and missed our mark. Three of those, all by halogens or their atoms, had a stage for which no path to a stable product was found, and the other five were off by 0.8 eV on average (about 80%). These checks, and any counts of repeated searches, are from calculations in our DFT code, another code. The quickest 26 of 28 steps that were searched afresh in both codes had the same sort of outcome, though in one a search found only a part of the path. Their r²SCAN+rVV10 barriers and other energies differed by a mean 0.018 eV (under 2%), and by at most 0.05 eV but for two reaction energies (0.13 and 0.28 eV), whose searches probably found different products. The other 2 weren't compared. RPBE has no dispersion term, so can put a state that dispersion binds, as it does a large adsorbed molecule, far too high. The methods' agreement is therefore also counted without it. A value “on a cluster” is a hybrid's on the slab, corrected to the named method on a cluster that is cut from it, and so isn't independent of that hybrid's."], "members": [{"member": "1, (*Ge)₂GeF₂, bond to *Ge (a back bond)", "r²SCAN+rVV10": -1.12, "HSE06-D3(BJ)": -1.05, "rev-vdW-DF2": -1.08, "RPBE": -0.57, "ωB97M-V on a cluster": -0.97}, {"member": "2, (*Ge)GeF₃, bond to *Ge (a back bond)", "note": "Its own record lists a doubt. Its path starts with one bond already parted, for which no saddle was located. Earlier steps left its group in a pit, and the value includes the relief of any strain there.", "r²SCAN+rVV10": -1.13, "HSE06-D3(BJ)": -1.05, "rev-vdW-DF2": -1.08, "RPBE": -0.56, "ωB97M-V on a cluster": -1.01}], "agreement": {"margin": 0.03, "all methods but RPBE and ωB97M-V on a cluster": {"on_each_member's_sign": {"agree": 2, "disagree": 0}, "on_each_pair's_order": {"agree": 0, "disagree": 0, "too_close_to_tell": 1}}, "all methods": {"on_each_member's_sign": {"agree": 2, "disagree": 0}, "on_each_pair's_order": {"agree": 0, "disagree": 0, "too_close_to_tell": 1}}, "HSE06-D3(BJ) against r²SCAN+rVV10": {"on_each_member's_sign": {"agree": 2, "disagree": 0}, "on_each_pair's_order": {"agree": 0, "disagree": 0, "too_close_to_tell": 1}, "mean_difference": 0.075, "mean_absolute_difference_as_percent_of_the_mean_size": 6.7, "mean_absolute_difference_in_changes_between_members_as_percent_of_their_mean_size": null}, "rev-vdW-DF2 against r²SCAN+rVV10": {"on_each_member's_sign": {"agree": 2, "disagree": 0}, "on_each_pair's_order": {"agree": 0, "disagree": 0, "too_close_to_tell": 1}, "mean_difference": 0.045, "mean_absolute_difference_as_percent_of_the_mean_size": 4.0, "mean_absolute_difference_in_changes_between_members_as_percent_of_their_mean_size": null}, "RPBE against r²SCAN+rVV10": {"on_each_member's_sign": {"agree": 2, "disagree": 0}, "on_each_pair's_order": {"agree": 0, "disagree": 0, "too_close_to_tell": 1}, "mean_difference": 0.56, "mean_absolute_difference_as_percent_of_the_mean_size": 49.8, "mean_absolute_difference_in_changes_between_members_as_percent_of_their_mean_size": null}, "ωB97M-V on a cluster against r²SCAN+rVV10": {"on_each_member's_sign": {"agree": 2, "disagree": 0}, "on_each_pair's_order": {"agree": 0, "disagree": 0, "too_close_to_tell": 1}, "mean_difference": 0.135, "mean_absolute_difference_as_percent_of_the_mean_size": 12.0, "mean_absolute_difference_in_changes_between_members_as_percent_of_their_mean_size": null}}}]}